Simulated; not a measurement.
{"formula": "Sc4GaSbO", "space_group": "Cmcm", "property": "relaxed structure and formation energy", "method": {"name": "r²SCAN", "program": "dft", "known_error": "On compounds other than oxides and halides in our tests, it missed measured formation enthalpies by 0.06 eV per atom and volumes by 1.6% on average. Its competing phases and elements may have used any of our builds. Put on one zero, their energies agreed within 0.13 meV per atom in nine of ten, but about one magnetic run in fifty ended in another state."}, "notes": ["A learned potential took the relaxation's first steps, and DFT finished it. No distortion of lower symmetry was looked for, except any that an order of spins or orbitals brings, so the crystal may be unstable against one.", "The values with spin–orbit coupling rest on a further run, with no atom moved and the spins started along c. All the others leave it out.", "The hull is built from a list of measured and predicted phases of these elements, in the same method. Most of those were relaxed by a learned potential and then loosely by DFT, which in a few left the potential's cell as it was.", "In our tests the cohesive energies of 22 transition metals missed by 0.4 eV per atom on average, and a compound carries its elements' errors in proportion.", "The states at the Fermi level are averaged over about 0.1 eV.", "A label such as Sc1 counts that element's sites, in the structure's order.", "Our list of phases has no other structure of this formula, so none was compared."], "caution": "Some of these results are doubtful; see the notes after them.", "values": {"formation_energy_eV_per_atom": -1.451, "energy_above_hull_meV_per_atom": 81, "cohesive_energy_eV_per_atom": 4.93, "band_gap_eV": 0.0, "states_at_fermi_level_per_eV_per_atom": 0.57, "unenhanced_sommerfeld_coefficient_mJ_per_K2_per_mol_of_atoms": 1.34, "density_g_per_cm3": 4.76, "volume_Å3_per_atom": 19.29, "magnetic_order": "ferromagnetic", "kind_of_order_is_decided_in_this_method": true, "net_moment_μB_per_formula_unit": 1.43, "formation_energy_with_spin_orbit_eV_per_atom": -1.451, "band_gap_with_spin_orbit_eV": 0.0, "states_at_fermi_level_with_spin_orbit_per_eV_per_atom": 0.56, "dimensions_of_bonding": 3, "is_polar": false, "nearest_neighbours_Å": {"Sc–O": 2.11, "Sc–Ga": 2.85, "Sc–Sb": 2.92}, "neighbours": {"Sc1": "1 O at 2.71 Å, 3 Ga (1 at 2.85 and 2 at 3.05 Å), 2 Sb at 3.03 Å and 4 Sc at 3.40 Å", "Sc2": "1 O at 2.42 Å, 3 Sb (1 at 2.92 and 2 at 3.00 Å), 2 Ga at 3.01 Å and 4 Sc at 3.25 Å", "Sc3": "2 O at 2.11 Å (180° apart), 2 Ga at 2.95 Å, 8 Sc (4 at 2.99, 2 at 3.25 and 2 at 3.40 Å) and 2 Sb at 3.03 Å", "Ga": "9 Sc at 2.85 to 3.05 Å", "Sb": "9 Sc (1 at 2.92, 2 at 3.00 and 6 at 3.03 Å)", "O": "6 Sc (4 at 2.11, 1 at 2.42 and 1 at 2.71 Å) [OSc₆ octahedron, uneven bonds]"}, "lowest_mixture_of_other_formulas": [{"formula": "Sc10Ga3Sb3", "space_group": "P-62m", "share_of_atoms": 0.762, "formation_energy_eV_per_atom": -0.806, "structure_is_from": "Alexandria"}, {"formula": "Sc2O3", "space_group": "Ia-3", "share_of_atoms": 0.238, "formation_energy_eV_per_atom": -3.857, "structure_is_from": "the Materials Project"}], "energy_above_that_mixture_meV_per_atom": 81}, "structure": {"cell": {"a": 5.971, "b": 15.127, "c": 5.979}, "sites": [["Sc", "4c", 0, 0.0741, 0.25], ["Sc", "4c", 0, 0.4133, 0.25], ["Sc", "8d", 0.25, 0.25, 0], ["Ga", "4c", 0, 0.886, 0.25], ["Sb", "4c", 0, 0.6066, 0.25], ["O", "4c", 0, 0.2533, 0.25]], "relaxed_in": "r²SCAN", "before_relaxation": {"source": "a calculated one from the Alexandria database", "space_group": "Cmcm", "cell": {"a": 5.992, "b": 15.238, "c": 5.993}, "sites": [["Sc", "4c", 0, 0.0745, 0.25], ["Sc", "4c", 0, 0.4138, 0.25], ["Sc", "8d", 0.25, 0.25, 0], ["Ga", "4c", 0, 0.887, 0.25], ["Sb", "4c", 0, 0.6062, 0.25], ["O", "4c", 0, 0.2524, 0.25]]}}, "notes_on_the_results": {"notes": ["The formation energy is relative to hcp Sc (ferromagnetic in r²SCAN, unlike the real metal; the moments lower that metal by about 40 meV per Sc atom), α-Ga, rhombohedral Sb and O₂ molecules.", "DFT often gives a metal weak moments that the real one lacks, so this one's may not be real."]}, "run_times": {"relaxation_and_ground_state": ["The learned potential PET-MAD, first guess at the structure, which DFT may not use (14 atoms): 7 s on 4 vCPUs (AMD EPYC).", "r²SCAN single point, 6 runs (14 atoms): from 8 s (120 k-points, light settings) to 72 s (120 k-points, spin-polarised, light settings) on 4 vCPUs (Intel Xeon), summing to 3.6 min.", "r²SCAN single point, 20 runs (spin-polarised): from 11 s (14 atoms, 144 k-points, light settings) to 2.3 min (28 atoms, 72 k-points, light settings) on 16 vCPUs (Intel Xeon), summing to 17 min.", "r²SCAN relaxation, 5 runs (spin-polarised): from 26 s (14 atoms, 144 k-points, 5 steps) to 3.0 min (28 atoms, 80 k-points, 6 steps) on 16 vCPUs (Intel Xeon), summing to 9.3 min.", "r²SCAN single point with band energies (14 atoms, 480 k-points, bands at 166 k-points, spin-polarised): 93 s on 16 vCPUs (Intel Xeon).", "r²SCAN single point with density of states (14 atoms, 72 k-points, 576-point k-mesh for the density of states, spin-polarised): 24 s on 16 vCPUs (Intel Xeon).", "r²SCAN+SOC single point with density of states (14 atoms, 72 k-points, 576-point k-mesh for the density of states): 69 s on 16 vCPUs (Intel Xeon).", "Together these used 8.1 vCPU-hours."]}}